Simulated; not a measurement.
{"formula": "Co5Ru", "space_group": "Amm2", "property": "magnetocrystalline anisotropy and orbital moments", "method": {"name": "r²SCAN with spin–orbit coupling, in the projected form, by second variation, summed by tetrahedra", "program": "dft", "known_error": "On 20 ferromagnetic metals in our tests, given their measured structures and orders, it had the measured easy direction for 16 and the anisotropy constant within a factor of two for 10, but another order can reverse its sign. r²SCAN has no unique form for spins that can tilt. On 60 random magnets with small cells, in the DFT code but with smearing, older PAW data and coarser k-meshes, the spin–orbit part in its multicollinear form, which we trust less, differed from the projected form's by a median of 21%, and had the other sign for 6. In the projected form, second variation came within 10% of self-consistent runs for 56 of the 58 of those that had both."}, "notes": ["The anisotropy is for 0 K, and includes the dipolar energy. We haven't tested the orbital moments against measurements.", "An element's sites are numbered as they come in the structure.", "The remaining notes are on the crystal's structure and ground state.", "r²SCAN puts the magnetic metals Cr, Fe and Co too low in energy beside many of their compounds, so one that has been made can seem unstable, most of all where that element is among its competing phases.", "r²SCAN can give a metal moments that are too large, or that the real one lacks, and can choose the wrong order."], "caution": "Some of these results are doubtful; see the notes after them.", "values": {"anisotropy_constant_MJ_per_m3": 0.13, "anisotropy_energy_meV_per_magnetic_atom": 0.011, "easy_axis": "a", "hard_axis": "c", "direction_is_clear_of_the_k_point_error": false, "spin_magnetisation_T": 1.64, "orbital_moments_μB": {"spins along a": {"Co1": 0.095, "Co2": 0.099, "Co3": 0.09, "Co4": 0.085, "Co5": 0.088, "Ru": 0.006}, "spins along b": {"Co1": 0.093, "Co2": 0.096, "Co3": 0.092, "Co4": 0.089, "Co5": 0.091, "Ru": 0.017}}}, "structure": {"cell": {"a": 4.102, "b": 2.52, "c": 13.073}, "sites": [["Co", "2a", 0, 0, 0], ["Co", "2a", 0, 0, 0.3261], ["Co", "2a", 0, 0, 0.6616], ["Co", "2b", 0.5, 0, 0.1156], ["Co", "2b", 0.5, 0, 0.7723], ["Ru", "2b", 0.5, 0, 0.4436]], "relaxed_in": "r²SCAN", "starting_structure": "a calculated one from the Alexandria database"}, "ground_state": {"method": "r²SCAN", "program": "dft", "energy_above_hull_meV_per_atom": 125, "magnetic_order": "ferromagnetic"}, "notes_on_the_results": {"notes": ["Spin–orbit coupling is added to the collinear state by second variation. In r²SCAN the spin moments within atomic spheres are Co1 1.82, Co2 1.98, Co3 1.99, Co4 1.92, Co5 1.91, Ru 0.58 μB. The magnetic atoms are taken to be those of Co1, Co2, Co3, Co4 and Co5.", "The easiest direction comes out as a. Spins along b cost 0.0111 meV per magnetic atom more, and along c, the hardest, 0.0175. The barrier between the first two is K = 0.131 MJ/m³, to within about 0.124 from the k-points and how they are summed. K is too near its error, so which direction is easier isn't settled.", "In meV per magnetic atom, the energy along b less that along a is made of −0.0074 from spin–orbit coupling in second variation with smearing, +0.0210 from removing the smearing and −0.0025 from the dipolar fields between the atoms (without a sample's shape). Half the change in each element's spin–orbit energy is Co −0.0517, Ru +0.0405. That splits what two elements cause together equally between them, and would add up to the first part if second order were exact. The shares leave out what removing the smearing adds, so they are at best a rough guide to which element causes the anisotropy.", "Orbital moments are means over a site's atoms, projected on orthogonalised (Löwdin) atomic orbitals, in second variation, and positive where parallel to the atom's spin.", "The anisotropy field 2|K|/M would be 0.201 T and the hardness 0.25, but no field, magnetic hardness or energy product is given as a value, since K's sign isn't settled.", "The elements' parts nearly cancel, so second variation may be far off a self-consistent result.", "The dipolar part is summed over the spin density of the run without spin–orbit coupling. It leaves out each atom's field on itself, taking an atom to be all the points that lie nearest to it.", "In its projected form, r²SCAN sees the spin density only along the direction that is being tested, so a tilt of the spins away from that direction has no exchange field.", "The finest k-mesh has 18,225 points. The directions' energies are summed on it by tetrahedra, which have no smearing but converge more slowly with the k-mesh. The density, the spin and orbital moments and the elements' shares have a Gaussian smearing of 0.1 eV. The PAW data and the cutoff, of 561 eV, are the defaults of the DFT code."]}, "run_times": {"this_property": ["r²SCAN single point (6 atoms, 675 k-points, spin-polarised): 28 s on 4 vCPUs (Intel Xeon).", "NumPy and SciPy, dipolar sum over the spin density: 2 s on 4 vCPUs (Intel Xeon).", "r²SCAN single point with force-theorem magnetic anisotropy, continued from the converged state, 2 runs (6 atoms, 675 k-points, spin-polarised): 4.8 min (5,400-point k-mesh for the non-self-consistent bands) and 16 min (18,225-point k-mesh for the non-self-consistent bands) on 4 vCPUs (Intel Xeon).", "Together these used 87 vCPU-minutes."]}}